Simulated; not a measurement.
{"formula": "CeNiSnH", "space_group": "Pnma", "property": "relaxed structure and formation energy", "method": {"name": "r²SCAN", "program": "dft", "known_error": "On magnetic metals in our tests, it missed measured formation enthalpies by 0.08 eV per atom and volumes by 2% on average."}, "notes": ["The values with spin–orbit coupling rest on a further run, with no atom moved and the spins started along c. All the others leave it out.", "The hull is built from a list of measured and predicted phases of these elements, in the same method. Most of those were relaxed by a learned potential and then loosely by DFT, which in a few left the potential's cell as it was.", "In our tests the cohesive energies of 22 transition metals missed by 0.4 eV per atom on average, and a compound carries its elements' errors in proportion.", "The states at the Fermi level are averaged over about 0.1 eV.", "The formation energy leaves out zero-point energy, which matters with so much hydrogen.", "Our list of phases has no other structure of this formula, so none was compared.", "r²SCAN leaves the 4f electron of trivalent Ce at the Fermi level, which can make an insulator a metal. A partly filled 4f shell has several states in r²SCAN, and a calculation can end in one that is up to 0.1 eV per atom above the lowest.", "r²SCAN can give a metal moments that are too large, or that the real one lacks, and can choose the wrong order.", "The moment on Ce is the spin alone, without the orbital moment, which opposes the spin and is usually larger."], "values": {"formation_energy_eV_per_atom": -0.618, "energy_above_hull_meV_per_atom": 2, "cohesive_energy_eV_per_atom": 4.17, "band_gap_eV": 0.0, "states_at_fermi_level_per_eV_per_atom": 0.53, "unenhanced_sommerfeld_coefficient_mJ_per_K2_per_mol_of_atoms": 1.25, "density_g_per_cm3": 7.86, "volume_Å3_per_atom": 16.83, "magnetic_order": "antiferromagnetic", "kind_of_order_is_decided_in_this_method": true, "net_moment_μB_per_formula_unit": 0.0, "formation_energy_with_spin_orbit_eV_per_atom": -0.617, "band_gap_with_spin_orbit_eV": 0.0, "states_at_fermi_level_with_spin_orbit_per_eV_per_atom": 0.56, "dimensions_of_bonding": 3, "is_polar": false, "nearest_neighbours_Å": {"Ni–H": 1.58, "Ce–H": 2.32, "Ni–Sn": 2.66}, "neighbours": {"Ce": "3 H (1 at 2.32 and 2 at 2.46 Å), 5 Ni (1 at 3.13, 2 at 3.15 and 2 at 3.20 Å), 6 Sn (2 at 3.24, 2 at 3.36 and 2 at 3.41 Å) and 2 Ce at 3.74 Å", "Ni": "1 H at 1.58 Å, 4 Sn (2 at 2.66, 1 at 2.75 and 1 at 2.94 Å) and 5 Ce (1 at 3.13, 2 at 3.15 and 2 at 3.20 Å)", "Sn": "4 Ni (2 at 2.66, 1 at 2.75 and 1 at 2.94 Å), 6 Ce (2 at 3.24, 2 at 3.36 and 2 at 3.41 Å) and 2 Sn at 3.40 Å", "H": "1 Ni at 1.58 Å and 3 Ce (1 at 2.32 and 2 at 2.46 Å)"}, "lowest_mixture_of_other_formulas": [{"formula": "CeNiSnH2", "space_group": "P6_3/mmc", "share_of_atoms": 0.625, "formation_energy_eV_per_atom": -0.6, "structure_is_from": "the Materials Project"}, {"formula": "CeNiSn", "space_group": "F-43m", "share_of_atoms": 0.375, "formation_energy_eV_per_atom": -0.653, "structure_is_by_analogy": true}], "energy_above_that_mixture_meV_per_atom": 2}, "measured": ["Measured at an unlisted temperature, in space group Pna2_1: a = 7.238 Å, b = 8.446 Å and c = 4.398 Å (Yartys et al., Journal of Alloys and Compounds 359, 62, 2003; COD 1533267). That crystal had deuterium in place of hydrogen. The relaxed volume is 0.2% larger. The relaxed crystal is more symmetric than the measured one: its cell's shape differs by strains of up to 0.3%, and its atoms are displaced by up to 0.14 Å.", "The measured magnetic order of its Ce atoms is antiferromagnetic, by neutron diffraction, at low temperature, for the crystal whose published structure has space group Pna2_1 (quoted by Zheng et al., arXiv:2403.09424, 2024).", "The measured ordered moment of its Ce atoms is 1.37 μB, by neutron diffraction, for the crystal whose published structure has space group Pna2_1 (quoted by Zheng et al., arXiv:2403.09424, 2024). In Ce the orbital moment opposes the spin and is often the larger, so the measured moment can't be compared with a calculated spin, and any nearness of the two is chance.", "The measured Néel temperature of its Ce atoms is about 4.7 K, in the deuteride, by muon spin relaxation, on a powder, for the crystal whose published structure has space group Pna2_1 (Zheng et al., arXiv:2403.09424, 2024).", "A real order can be non-collinear, or repeat over a longer distance than any of the few arrangements that are calculated.", "An ordered moment that is measured by neutrons includes the orbital part, and in an antiferromagnet is lowered by zero-point fluctuations of the spins, while a calculated one is the spin within a sphere.", "Measured on CeNiSnH (Pna21): volume 16.80 Å³/atom (diffraction)."], "structure": {"cell": {"a": 7.226, "b": 4.414, "c": 8.444}, "sites": [["Ce", "4c", 0.0111, 0.25, 0.192], ["Ni", "4c", 0.281, 0.25, 0.9013], ["Sn", "4c", 0.16, 0.25, 0.5687], ["H", "4c", 0.0639, 0.25, 0.9207]], "relaxed_in": "r²SCAN", "before_relaxation": {"source": "a measured one, of the deuterated compound, from the Crystallography Open Database", "space_group": "Pna2_1", "cell": {"a": 7.238, "b": 8.446, "c": 4.398}, "sites": [["Ce", "4a", 0.01, 0.1937, 0], ["Ni", "4a", 0.2132, 0.3999, 0.478], ["Sn", "4a", 0.1729, 0.5753, 0.952], ["H", "4a", 0.0675, 0.9243, 0.943]]}}, "notes_on_the_results": {"notes": ["DFT reaches this structure both by itself and after a learned potential has taken the relaxation's first steps. No distortion of lower symmetry was looked for, except any that an order of spins or orbitals brings, so the crystal may be unstable against one.", "The crystal's relaxation began in space group Pna2_1 with 16 atoms in the primitive cell, and ended within 0.03 Å of the higher symmetry of space group Pnma.", "Through its 3 H, Ce shares edges with 2 Ce, and corners with 2 Ce (Ce–H–Ce 127°). That count leaves out Ni and Sn.", "The formation energy is relative to fcc Ce, ferromagnetic fcc Ni, grey Sn and H₂ molecules.", "The relaxed crystal is itself among the listed phases, and the Materials Project or the COD lists a sample in its space group."]}, "run_times": {"relaxation_and_ground_state": ["r²SCAN single point, 3 runs (16 atoms): from 45 s (168 k-points, light settings) to 10 min (54 k-points, spin-polarised) on 4 vCPUs (AMD EPYC), summing to 21 min.", "r²SCAN single point, 16 runs (spin-polarised): from 81 s to 12 min (both of those: 16 atoms, 168 k-points, light settings) on 16 vCPUs (AMD EPYC), summing to 61 min.", "r²SCAN relaxation, with its SCF unconverged, 3 runs (16 atoms, spin-polarised): from 2.2 min (60 k-points) to 6.7 min (144 k-points) on 16 vCPUs (AMD EPYC), summing to 13 min.", "r²SCAN relaxation, 4 runs (16 atoms, spin-polarised): from 6.7 min (320 k-points, 7 steps) to 29 min (160 k-points, 11 steps) on 16 vCPUs (AMD EPYC), summing to 63 min.", "r²SCAN relaxation (16 atoms, 144 k-points, spin-polarised, 8 steps): 29 min on 32 vCPUs (AMD EPYC).", "r²SCAN single point with band energies (16 atoms, 320 k-points, bands at 170 k-points, spin-polarised): 6.0 min on 16 vCPUs (AMD EPYC).", "r²SCAN single point with density of states (16 atoms, 72 k-points, 576-point k-mesh for the density of states, spin-polarised): 2.2 min on 16 vCPUs (AMD EPYC).", "r²SCAN+SOC single point with density of states (16 atoms, 72 k-points, 576-point k-mesh for the density of states): 21 min on 16 vCPUs (AMD EPYC).", "Together these used 61 vCPU-hours."]}}